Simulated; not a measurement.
{"formula": "FeSeS", "space_group": "Pmn2_1", "property": "phonon spectrum", "method": {"name": "harmonic phonons by finite displacements in r²SCAN", "program": "The DFT code for the forces and phonopy 4.13 for the interpolation, with our own scripts for the force constants and sums", "known_error": "In our tests of r²SCAN on insulators without moments, the highest optical frequency at Γ, without any longitudinal shift, was typically 1.3% from the measured one (91 crystals) and the entropy at 298 K 1.2% (62), with nine in ten within about 6 and 4%, but one soft polar mode was 30% too low."}, "notes": ["The force constants are from frozen waves at 10 distinct wavevectors, on a superlattice that is at least 11 Å across.", "The LO–TO splitting is from Born charges and ε∞ found by perturbation theory with r²SCAN.", "The optical frequencies at Γ are without the shift of the longitudinal modes.", "The sums over the modes are given whether or not the crystal survives to each temperature, and leave out anharmonicity and thermal expansion.", "An instability between the calculated wavevectors could be missed, as could a weak one to a uniform strain.", "The Debye temperature is that of a Debye spectrum with the same mean frequency, and can lie far from the usual one, which rests on the sound waves.", "The dispersion's lines are in the reciprocal axes of the conventional cell, and run from Γ up to the wave that doubles the primitive cell. A point with * is interpolated, which is least sure for the lowest branches, and can make a real mode imaginary. At ζ = 0 the longitudinal modes have their shift for that direction.", "Wavevectors q are in the reciprocal axes of the conventional cell."], "structure": {"cell": {"a": 3.482, "b": 4.615, "c": 5.583}, "sites": [["Fe", "2a", 0, 0.2353, 0], ["Se", "2a", 0, 0.4583, 0.3757], ["S", "2a", 0, 0.0419, 0.6297]], "relaxed_in": "r²SCAN", "starting_structure": "a calculated one from the Open Quantum Materials Database"}, "values": {"has_imaginary_modes": false, "highest_frequency_cm-1": 409, "optical_frequencies_at_gamma_cm-1": [167, 189, 243, 245, 254, 256, 275, 282, 306, 322, 325, 364, 369, 372, 389], "highest_longitudinal_frequency_at_gamma_cm-1": 409, "frequencies_at_zone_boundary_cm-1": {"q = (0, 0, 1/2)": [108, 108, 123, 123, 194, 194, 258, 258, 270, 270, 294, 294, 340, 340, 355, 355, 398, 398], "q = (0, 1/2, 0)": [125, 130, 145, 170, 194, 194, 218, 232, 237, 268, 309, 315, 334, 338, 356, 384, 386, 390], "q = (0, 1/2, 1/2)": [139, 139, 176, 176, 180, 180, 233, 233, 249, 249, 292, 292, 352, 352, 368, 368, 391, 391], "q = (1/2, 1/2, 0)": [158, 158, 189, 189, 219, 219, 268, 268, 274, 274, 301, 301, 333, 333, 352, 352, 356, 356], "q = (1/2, 0, 1/2)": [166, 166, 198, 198, 242, 242, 261, 261, 266, 266, 304, 304, 336, 336, 350, 350, 363, 363], "q = (1/2, 0, 0)": [167, 167, 189, 189, 222, 222, 266, 266, 282, 282, 298, 298, 323, 323, 356, 356, 361, 361], "q = (1/2, 1/2, 1/2)": [172, 172, 199, 199, 203, 203, 274, 274, 284, 284, 291, 291, 322, 322, 348, 348, 375, 375]}, "dispersion_cm-1": {"(ζ, 0, 0)": {"ζ = 0": [0, 0, 0, 167, 189, 243, 246, 254, 256, 275, 282, 306, 322, 325, 369, 372, 388, 389], "ζ = 1/8*": [46, 56, 79, 181, 189, 239, 248, 260, 263, 272, 282, 303, 320, 326, 365, 369, 385, 388], "ζ = 1/4*": [93, 108, 148, 189, 207, 230, 258, 263, 276, 278, 282, 298, 315, 330, 358, 363, 374, 384], "ζ = 3/8*": [136, 151, 187, 199, 211, 223, 261, 269, 278, 289, 292, 293, 314, 331, 351, 358, 364, 374], "ζ = 1/2": [167, 167, 189, 189, 222, 222, 266, 266, 282, 282, 298, 298, 323, 323, 356, 356, 361, 361]}, "(0, ζ, 0)": {"ζ = 0": [0, 0, 0, 167, 189, 245, 247, 254, 256, 281, 282, 314, 322, 325, 364, 372, 376, 406], "ζ = 1/8*": [40, 42, 61, 166, 189, 239, 239, 250, 258, 272, 294, 314, 324, 325, 364, 373, 379, 404], "ζ = 1/4*": [76, 81, 118, 162, 187, 218, 229, 241, 264, 265, 301, 315, 326, 332, 362, 376, 383, 398], "ζ = 3/8*": [107, 114, 154, 164, 182, 200, 222, 234, 251, 267, 306, 316, 331, 336, 359, 382, 386, 392], "ζ = 1/2": [125, 130, 145, 170, 194, 194, 218, 232, 237, 268, 309, 315, 334, 338, 356, 384, 386, 390]}, "(0, 0, ζ)": {"ζ = 0": [0, 0, 0, 167, 190, 243, 245, 254, 260, 275, 282, 306, 325, 330, 364, 369, 389, 409], "ζ = 1/8*": [28, 35, 56, 162, 185, 240, 246, 256, 262, 277, 282, 304, 325, 334, 362, 365, 392, 408], "ζ = 1/4*": [56, 68, 108, 149, 170, 232, 249, 258, 264, 279, 284, 300, 327, 344, 356, 359, 395, 404], "ζ = 3/8*": [82, 97, 130, 140, 164, 218, 254, 260, 266, 276, 289, 297, 332, 349, 352, 356, 397, 400], "ζ = 1/2": [108, 108, 123, 123, 194, 194, 258, 258, 270, 270, 294, 294, 340, 340, 355, 355, 398, 398]}}, "density_of_states": {"bin_width_cm-1": 25, "percent_of_modes": [0, 0, 0, 1, 2, 4, 8, 10, 6, 6, 13, 12, 4, 12, 13, 7, 0]}, "mean_frequency_cm-1": 267, "mean_frequency_by_element_cm-1": {"Fe": 274, "Se": 209, "S": 319}, "debye_temperature_of_the_mean_frequency_K": 513, "widest_gap_cm-1": 0, "zero_point_energy_meV_per_atom": 49.7, "vibrational_free_energy_meV_per_atom": {"50 K": 50, "100 K": 49, "200 K": 39, "298 K": 21, "600 K": -75, "1000 K": -260}, "vibrational_entropy_J_per_K_mol_atoms": {"50 K": 0.6, "100 K": 4.1, "200 K": 13.7, "298 K": 21.8, "600 K": 37.9, "1000 K": 50.3}, "isochoric_heat_capacity_J_per_K_mol_atoms": {"50 K": 2.0, "100 K": 9.1, "200 K": 18.3, "298 K": 21.6, "600 K": 24.0, "1000 K": 24.6}, "isochoric_specific_heat_at_298_K_J_per_g_K": 0.388, "mean_on_site_force_constant_N_per_m": {"Fe": 263, "Se": 221, "S": 201}, "rms_displacement_along_one_axis_at_298_K_Å": {"Fe": 0.054, "Se": 0.056, "S": 0.059}, "rms_displacement_along_one_axis_at_0_K_Å": {"Fe": 0.035, "Se": 0.034, "S": 0.042}, "rms_displacement_by_axis_at_298_K_Å": {"Fe": {"a": 0.055, "b": 0.053, "c": 0.052}, "Se": {"a": 0.057, "b": 0.057, "c": 0.054}, "S": {"a": 0.061, "b": 0.06, "c": 0.058}}}, "ground_state": {"method": "r²SCAN", "program": "dft", "energy_above_hull_meV_per_atom": 33, "magnetic_order": "none"}, "notes_on_the_results": {"notes": ["The zone's boundary is listed only where a wave doubles the cell. The softest mode there has 52% of its kinetic energy on Se, 35% on Fe and 13% on S, and moves the atoms mostly along a.", "The spectrum has no gap wider than 6 cm⁻¹.", "The remaining notes are on the crystal's structure and ground state.", "Another structure of this formula, one from Alexandria in space group P2_1/c, lies 7 meV per atom below the crystal.", "At its size, the gap in r²SCAN is typically 20 to 40% too narrow, by our tests, and can be under half the real one."]}, "run_times": {"this_property": ["r²SCAN single point, 15 runs (6 atoms, 384 k-points): 25 to 99 s each on 4 vCPUs (Intel Xeon), summing to 15 min.", "r²SCAN single point, 57 runs: from 11 s (12 atoms, 192 k-points) to 88 s (24 atoms, 96 k-points) on 16 vCPUs, summing to 35 min.", "r²SCAN DFPT permittivity and Born charges with their ground state (6 atoms, 240 k-points, further k-points of its own for the field's response): 11 s on 16 vCPUs (Intel Xeon).", "phonopy, phonon spectrum and thermal properties from given force constants (6 atoms): 2 s on 4 vCPUs (Intel Xeon).", "phonopy, phonon density of states from given force constants (6 atoms): 1 s on 4 vCPUs (Intel Xeon).", "phonopy, phonon dispersion from given force constants (6 atoms): 1 s on 4 vCPUs (Intel Xeon).", "Together these used 10 vCPU-hours."]}}